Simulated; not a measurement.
{"formula": "Ag3UI2F6", "space_group": "C2/m", "property": "band gap", "method": {"name": "HSE06, without phonons or spin–orbit coupling", "program": "dft", "known_error": "We have no test on such magnets, and in our tests on four magnetic dioxides of actinides HSE06 missed the measured gap by 0.3 eV on average."}, "notes": ["Spin–orbit coupling, which is left out, splits a partly filled f shell, and may change this gap markedly.", "Coordinates of k are in the reciprocal axes of the conventional cell.", "The remaining notes are on the crystal's structure and ground state.", "The ground state's moments on uranium are the spins alone, without the orbital moments that spin–orbit coupling brings. The real moments on uranium, and their order, may be quite different, or they may vanish.", "r²SCAN+U can choose the wrong magnetic order, or give one to a crystal that really has none."], "caution": "The crystal's structure or ground state is in some doubt; see the notes after the results.", "values": {"band_gap_eV": 2.89, "gap_type": "direct", "valence_top_at": "Γ", "conduction_bottom_at": "Γ", "least_direct_gap_eV": 2.89, "band_gap_with_spin_orbit_eV": null, "sizes_of_the_largest_moments_within_atomic_spheres_μB": {"U": 0.87}}, "structure": {"cell": {"a": 14.505, "b": 7.471, "c": 4.937, "beta": 92.26}, "sites": [["Ag", "2a", 0, 0, 0], ["Ag", "4f", 0.25, 0.25, 0.5], ["U", "2d", 0, 0.5, 0.5], ["I", "4i", 0.1859, 0, 0.1445], ["F", "4i", 0.3782, 0, 0.7094], ["F", "8j", 0.0566, 0.2988, 0.7469]], "relaxed_in": "r²SCAN+U (U = 1 eV on uranium)", "starting_structure": "a calculated one from the Alexandria database"}, "ground_state": {"method": "r²SCAN+U", "program": "dft", "energy_above_hull_meV_per_atom": 16, "band_gap_eV": 2.05, "band_gap_with_spin_orbit_eV": 1.79, "magnetic_order": "ferromagnetic", "kind_of_order_is_decided_in_this_method": false}, "notes_on_the_results": {"notes": ["Both edges belong to the majority spin.", "The conduction bands are as low at the zone-boundary point k = (0, 0, 0.5), to within 0.01 eV.", "HSE06 with spin–orbit coupling isn't set up here for magnets. The change that the coupling makes in r²SCAN+U would leave a gap of 2.63 eV, but what it does to this partly filled shell there needn't hold in HSE06.", "The remaining notes are on the crystal's structure and ground state.", "The magnetic order is undecided, since the lowest states are too close to rank with confidence."]}, "run_times": {"this_property": ["HSE06 single point with band energies, 2 runs (12 atoms, 30 k-points, bands at 4 k-points, spin-polarised): 3.5 to 4.0 min each on 16 vCPUs (Intel Xeon).", "PBEsol+U single point, 2 runs (12 atoms, 9 k-points, spin-polarised): 8 to 10 s each on 4 vCPUs (Intel Xeon).", "PBEsol+U search for the lowest filling of the orbitals (12 atoms, 9 k-points, spin-polarised, light settings): 64 s on 4 vCPUs (Intel Xeon).", "Together these used 2.1 vCPU-hours."]}}